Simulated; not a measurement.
{"formula": "Ca2NbN3", "space_group": "C2/c", "property": "dielectric response", "method": {"name": "r²SCAN perturbation theory, at 0 K", "program": "dft", "known_error": "In our tests against measurements, in r²SCAN, electronic permittivities over 5, in transition metals' compounds, were typically 16% too high (12 crystals)."}, "notes": ["In our tests on crystals that have gaps under 1.5 eV and no Pb or Bi, the electronic permittivity was up to 40% off.", "The indices and the reflectance, at normal incidence, hold well below the gap and above the vibrations, and the polarisability is by Clausius and Mossotti's relation. A single permittivity is a mean over directions, and the single index and the reflectance follow from the mean electronic permittivity. The principal indices are listed lowest first, and the birefringence is their spread.", "Tensors have x along a and y in the plane of a and b, and a Born tensor is that of the atom at its site's listed position, with a row for each direction of the field. An element's sites are numbered in the structure's order.", "The listed frequencies are harmonic, at Γ and transverse, with each degenerate set given once, and a negative one is imaginary. Stability away from Γ wasn't calculated.", "The remaining notes are on the crystal's structure and ground state.", "The gap in r²SCAN is typically 20 to 30% too narrow, by our tests."], "caution": "Some of these results are doubtful; see the notes after them.", "values": {"static_permittivity": null, "electronic_permittivity": 6.11, "ionic_permittivity": null, "refractive_index": 2.47, "principal_refractive_indices": [2.315, 2.379, 2.703], "birefringence": 0.388, "reflectance_below_the_gap": 0.18, "electronic_polarisability_Å3_per_formula_unit": 13.9, "static_permittivity_tensor": null, "electronic_permittivity_tensor": [[5.98, 0, -0.91], [0, 5.66, 0], [-0.91, 0, 6.69]], "born_charges_e": [{"site": "Ca", "mean": 2.39, "tensor": [[2.72, -0.45, 0.06], [-0.43, 2.37, 0.42], [0.18, -0.26, 2.07]]}, {"site": "Nb", "mean": 4.9, "tensor": [[4.34, 0, -1.84], [0, 3.97, 0], [-1.98, 0, 6.39]]}, {"site": "N1", "mean": -3.06, "tensor": [[-2.68, 0, 0.32], [0, -4.67, 0], [0.47, 0, -1.84]]}, {"site": "N2", "mean": -3.3, "tensor": [[-3.55, 0.12, 0.7], [0.27, -2.02, 0.82], [0.58, 1.22, -4.34]]}], "infrared_active_frequencies_cm-1": [-14, 193, 209, 239, 279, 304, 315, 346, 401, 431, 464, 496, 541, 596, 743], "permittivity_that_each_adds": null, "other_optical_frequencies_cm-1": [108, 184, 213, 219, 230, 268, 274, 315, 316, 362, 371, 408, 438, 491, 509, 601, 609, 759], "highest_polar_longitudinal_frequency_cm-1": 784}, "structure": {"cell": {"a": 10.343, "b": 6.724, "c": 5.949, "beta": 116.94}, "sites": [["Ca", "8f", 0.1672, 0.0837, 0.0798], ["Nb", "4e", 0, 0.4195, 0.25], ["N", "4e", 0, 0.1332, 0.25], ["N", "8f", 0.1416, 0.4385, 0.0617]], "relaxed_in": "r²SCAN", "starting_structure": "a guess, made by putting other elements into another crystal's structure, and relaxing or resizing it with learned potentials"}, "ground_state": {"method": "r²SCAN", "program": "dft", "energy_above_hull_meV_per_atom": 17, "magnetic_order": "none"}, "notes_on_the_results": {"notes": ["The static permittivity is too unsure to count as a result. A polar vibration, at 14i cm⁻¹, is too near zero to tell whether the crystal would distort, since for such a vibration a real frequency under 37 cm⁻¹ can't be told from an imaginary one. From the electrons and the real vibrations alone, the static permittivity would be 11.7 along b, and from 12.1 to 27.3 in the plane of a and c, with a mean of 17.0. That leaves out a polar vibration that came out imaginary or at zero, so a real crystal's value may be far higher for a field along that vibration's dipole.", "The lowest optical vibration's kinetic energy is 45% Nb, 36% N and 19% Ca, and the highest one's 97% N.", "By site, the lowest vibration's kinetic energy is 45% Nb, 31% N2 and 19% Ca.", "The structure's symmetry forbids piezoelectricity.", "The remaining notes are on the crystal's structure and ground state.", "The crystal lies 17 meV per atom above another structure of this formula, one from our own calculations in space group Cc."]}, "run_times": {"this_property": ["r²SCAN DFPT Γ-point phonons, permittivity and Born charges with their ground state (12 atoms, 80 k-points, further k-points of its own for the field's response): 27 s on 16 vCPUs (AMD EPYC).", "r²SCAN DFPT Γ-point phonons with their ground state (12 atoms, 7×7×7 k-mesh): 53 s on 16 vCPUs (AMD EPYC).", "Together these used 21 vCPU-minutes."]}}